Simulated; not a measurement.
{"material": "amorphous Ti₀.₉Ba₀.₁O₁.₆₃N₀.₁₈ on 4H-SiC", "family": "amorphous insulators on GaN and silicon carbide", "design": {"channel": "4H-SiC", "host": "Ti", "guest": "Ba", "share": 0.1, "nitrogen": 0.1}, "what": "one cell of amorphous Ti₀.₉Ba₀.₁O₁.₆₃N₀.₁₈", "formula": "Ba4Ti33N6O61", "method": "Quenched from the melt with the learned potential PET-MAD, which also gave the vibrations, and relaxed with its cell in r²SCAN (our DFT code). The gap with vibrations is from one snapshot, so its difference from the gap at rest is noisy. A gap is at Γ. It passes over one filled level for every 20 anions, and up to as many empty ones that are spread over fewer than ten atoms. The optical permittivity is from r²SCAN in VASP.", "check_against_measurements": {"summary": "Barriers for holes were compared with 18 photoemission values from three groups, mostly of simple oxides on GaN. A change of insulator within one group's values was 0.63 eV off, against 1.03 eV for predicting no change, but among the metal oxides alone it was hardly better than predicting no change. Barriers for electrons failed the same check (1.6 eV off, no better than no change), and oxynitrides, the interface's own dipole and the other properties are unchecked.", "properties": {"barrier for holes": {"bar": "missed, with an error in a change of 0.63 eV, where 0.5 was allowed and predicting no change gives 1.03", "least_change_taken_as_resolved": "0.65 eV"}}, "failed": {"barrier for electrons": "an error in a change of 1.63 eV, against a bar of 0.50 and 1.60 for predicting no change"}}, "known_limit": "Against 12 measured cases on GaN and SiC, ten of this method's conduction edges were within about 0.8 eV, as often high as low. MgO's was about 3 eV too low, and that of an oxide of Al and Ti 1.5 eV too high. So a change in the barrier for electrons between insulators was no better than predicting none.", "caveats": ["By our own rule, a cell is partly crystallised if its cations' strongest Bragg peak is over half a perfect crystal's. Glassy ones have 0.15 to 0.4 of it, and some lie between.", "The hybrid's gaps of these glasses can miss those of real films by about 2 eV either way. Silica's is 9.9 eV against a measured 8.9 (Afanas'ev and Stesmans, 2000), and MgO's barriers on GaN are 2.3 eV for holes and 0.1 for electrons, against a measured 1.2 and 2.8 (Supardan and colleagues, 2019)."], "quench_ps": 14.1, "partly_crystallised": false, "gap_ev": {"r2scan": 2.829, "hse06": 3.78, "dielectric_dependent_pbe0": 4.119, "dielectric_dependent_pbe0_with_vibrations": 3.955}, "cations": {"Ba": {"anions_around": 7.5, "median_bond_angstrom": 2.783}, "Ti": {"anions_around": 5.455, "median_bond_angstrom": 1.944}}, "largest_force_left_ev_angstrom": 0.05, "structure_from_learned_potential": {"lattice_angstrom": [[11.176, 0.0, 0.0], [0.0, 11.176, 0.0], [0.0, 0.0, 11.176]], "sites_fractional": [["Ti", 0.5012, 0.95, 0.0453], ["O", 0.8924, 0.5088, 0.1133], ["O", 0.7932, 0.333, 0.2906], ["Ti", 0.7268, 0.2119, 0.2071], ["O", 0.3546, 0.8154, 0.2154], ["O", 0.9901, 0.6772, 0.9147], ["O", 0.4539, 0.0361, 0.1855], ["Ti", 0.5525, 0.9944, 0.5932], ["O", 0.4664, 0.103, 0.7023], ["O", 0.7876, 0.7116, 0.0193], ["O", 0.5584, 0.2344, 0.2606], ["O", 0.5897, 0.1308, 0.4949], ["O", 0.2609, 0.1482, 0.1754], ["O", 0.9592, 0.9178, 0.3218], ["Ti", 0.8659, 0.5589, 0.9543], ["Ba", 0.1132, 0.2693, 0.7406], ["Ti", 0.077, 0.5711, 0.3874], ["O", 0.3606, 0.3274, 0.7858], ["Ti", 0.181, 0.7943, 0.5763], ["Ti", 0.3027, 0.4902, 0.3213], ["O", 0.8223, 0.6265, 0.7663], ["Ti", 0.9457, 0.2565, 0.3604], ["Ti", 0.5389, 0.5206, 0.2224], ["O", 0.7383, 0.4625, 0.9017], ["N", 0.2553, 0.0695, 0.8394], ["O", 0.1832, 0.4954, 0.8028], ["O", 0.4872, 0.9385, 0.4241], ["Ti", 0.8526, 0.4928, 0.2667], ["O", 0.6837, 0.0538, 0.2703], ["O", 0.6904, 0.5304, 0.3183], ["O", 0.113, 0.2386, 0.9747], ["O", 0.9779, 0.4621, 0.6474], ["Ti", 0.3986, 0.246, 0.1848], ["Ti", 0.4633, 0.7162, 0.623], ["O", 0.1293, 0.0008, 0.1118], ["Ti", 0.6677, 0.5478, 0.7594], ["N", 0.3183, 0.7457, 0.4941], ["O", 0.392, 0.5759, 0.6823], ["Ti", 0.4264, 0.786, 0.376], ["Ba", 0.7651, 0.0993, 0.8755], ["O", 0.8162, 0.8649, 0.8282], ["Ba", 0.469, 0.3253, 0.5615], ["Ti", 0.6369, 0.7297, 0.084], ["Ti", 0.039, 0.5702, 0.7648], ["Ti", 0.3534, 0.4928, 0.8172], ["O", 0.2675, 0.1598, 0.5944], ["Ti", 0.0483, 0.0441, 0.2599], ["N", 0.542, 0.7007, 0.4728], ["O", 0.9711, 0.4582, 0.8901], ["Ti", 0.7692, 0.7776, 0.6842], ["Ti", 0.5317, 0.088, 0.3488], ["Ti", 0.9114, 0.7943, 0.4459], ["Ti", 0.6033, 0.3984, 0.9785], ["O", 0.1628, 0.5888, 0.2583], ["O", 0.91, 0.6249, 0.3461], ["O", 0.6842, 0.9338, 0.6456], ["O", 0.3412, 0.558, 0.9725], ["O", 0.4382, 0.8875, 0.6533], ["O", 0.3273, 0.9527, 0.0178], ["O", 0.284, 0.3616, 0.227], ["O", 0.3845, 0.5909, 0.2032], ["O", 0.0728, 0.7329, 0.4549], ["N", 0.0889, 0.1656, 0.3815], ["O", 0.5295, 0.4911, 0.8539], ["O", 0.5764, 0.2679, 0.8695], ["O", 0.8759, 0.9276, 0.0811], ["O", 0.3725, 0.2174, 0.0089], ["Ti", 0.6832, 0.685, 0.3902], ["O", 0.0455, 0.9168, 0.8982], ["O", 0.3732, 0.1638, 0.3717], ["Ti", 0.2167, 0.1308, 0.0081], ["O", 0.2041, 0.9689, 0.331], ["O", 0.9061, 0.8605, 0.5855], ["O", 0.0963, 0.689, 0.6781], ["O", 0.8674, 0.2541, 0.745], ["O", 0.537, 0.0451, 0.9279], ["O", 0.6492, 0.8955, 0.1061], ["O", 0.218, 0.7538, 0.0009], ["O", 0.4963, 0.3864, 0.1153], ["O", 0.5779, 0.7054, 0.2404], ["O", 0.88, 0.2693, 0.505], ["O", 0.1959, 0.9612, 0.5596], ["Ti", 0.913, 0.8258, 0.948], ["Ti", 0.4405, 0.1869, 0.8546], ["O", 0.9973, 0.4174, 0.3267], ["O", 0.782, 0.6946, 0.5245], ["O", 0.7652, 0.8234, 0.3333], ["N", 0.8968, 0.1282, 0.2367], ["Ti", 0.2292, 0.1, 0.4435], ["O", 0.4905, 0.7701, 0.0035], ["Ti", 0.8122, 0.952, 0.2286], ["Ti", 0.202, 0.8901, 0.8995], ["Ti", 0.3508, 0.6942, 0.0643], ["Ba", 0.131, 0.4547, 0.0584], ["N", 0.6142, 0.7009, 0.7069], ["O", 0.4585, 0.457, 0.3639], ["O", 0.2429, 0.8496, 0.7481], ["O", 0.6907, 0.4346, 0.6421], ["Ti", 0.8462, 0.3618, 0.6369], ["O", 0.7103, 0.2621, 0.0585], ["O", 0.2026, 0.4846, 0.454], ["Ti", 0.3057, 0.0135, 0.6911], ["Ti", 0.2871, 0.9688, 0.1888], ["O", 0.6211, 0.5548, 0.0768]]}, "structure_after_r2scan": {"lattice_angstrom": [[11.48, -0.005, 0.262], [-0.005, 11.166, -0.166], [0.262, -0.166, 10.902]], "sites_fractional": [["Ti", 0.4969, 0.9432, 0.0218], ["O", 0.8833, 0.5066, 0.1096], ["O", 0.7959, 0.3353, 0.2937], ["Ti", 0.7244, 0.213, 0.2089], ["O", 0.3434, 0.8156, 0.217], ["O", 0.9853, 0.6715, 0.9071], ["O", 0.4606, 0.0192, 0.1763], ["Ti", 0.5494, 0.9876, 0.5877], ["O", 0.457, 0.1042, 0.687], ["O", 0.7875, 0.7048, 0.0209], ["O", 0.5623, 0.2287, 0.2627], ["O", 0.5961, 0.1158, 0.4843], ["O", 0.2741, 0.1473, 0.1837], ["O", 0.9695, 0.919, 0.331], ["Ti", 0.8592, 0.5544, 0.9463], ["Ba", 0.1071, 0.2652, 0.7503], ["Ti", 0.0767, 0.5753, 0.3822], ["O", 0.3641, 0.329, 0.786], ["Ti", 0.1828, 0.7929, 0.5728], ["Ti", 0.3048, 0.4974, 0.3317], ["O", 0.8067, 0.6285, 0.7698], ["Ti", 0.9492, 0.2607, 0.3602], ["Ti", 0.5427, 0.5199, 0.2283], ["O", 0.734, 0.4573, 0.8982], ["N", 0.252, 0.0718, 0.8432], ["O", 0.1869, 0.4933, 0.8107], ["O", 0.4826, 0.9315, 0.4171], ["Ti", 0.8524, 0.4932, 0.2677], ["O", 0.6843, 0.046, 0.2491], ["O", 0.6902, 0.5411, 0.3099], ["O", 0.1203, 0.2449, 0.9892], ["O", 0.9848, 0.4613, 0.6468], ["Ti", 0.3982, 0.2554, 0.2012], ["Ti", 0.4627, 0.7132, 0.6263], ["O", 0.1351, 0.0094, 0.1098], ["Ti", 0.6624, 0.5496, 0.7577], ["N", 0.3187, 0.7364, 0.4901], ["O", 0.3918, 0.576, 0.6893], ["Ti", 0.4247, 0.7711, 0.3667], ["Ba", 0.7488, 0.0927, 0.8662], ["O", 0.8158, 0.864, 0.8313], ["Ba", 0.4879, 0.3171, 0.5589], ["Ti", 0.635, 0.7346, 0.0742], ["Ti", 0.0521, 0.5657, 0.7655], ["Ti", 0.3538, 0.4901, 0.8257], ["O", 0.2621, 0.1638, 0.5978], ["Ti", 0.0575, 0.0437, 0.2675], ["N", 0.5404, 0.6959, 0.4672], ["O", 0.9685, 0.4541, 0.8842], ["Ti", 0.7611, 0.7803, 0.6868], ["Ti", 0.5352, 0.0733, 0.3366], ["Ti", 0.9114, 0.7944, 0.4481], ["Ti", 0.5997, 0.3991, 0.9742], ["O", 0.176, 0.5947, 0.2559], ["O", 0.9136, 0.6297, 0.3436], ["O", 0.6752, 0.9325, 0.652], ["O", 0.3361, 0.5469, 0.9931], ["O", 0.4371, 0.8828, 0.6546], ["O", 0.3252, 0.9478, 0.014], ["O", 0.2832, 0.3709, 0.2272], ["O", 0.4035, 0.611, 0.2354], ["O", 0.0729, 0.7359, 0.4539], ["N", 0.0916, 0.173, 0.3861], ["O", 0.5266, 0.4902, 0.856], ["O", 0.5756, 0.2664, 0.8647], ["O", 0.8767, 0.9152, 0.0936], ["O", 0.3755, 0.2226, 0.0118], ["Ti", 0.6843, 0.6977, 0.3879], ["O", 0.042, 0.9084, 0.902], ["O", 0.3803, 0.1641, 0.3711], ["Ti", 0.2225, 0.1375, 0.0135], ["O", 0.2012, 0.9743, 0.3307], ["O", 0.9013, 0.8568, 0.5954], ["O", 0.1074, 0.6841, 0.6758], ["O", 0.868, 0.2555, 0.7505], ["O", 0.5217, 0.0441, 0.9026], ["O", 0.6462, 0.897, 0.0416], ["O", 0.2186, 0.7507, 0.9981], ["O", 0.5032, 0.3853, 0.1245], ["O", 0.5968, 0.7379, 0.237], ["O", 0.8776, 0.2712, 0.5074], ["O", 0.2009, 0.9623, 0.5584], ["Ti", 0.9099, 0.821, 0.9474], ["Ti", 0.4398, 0.188, 0.8539], ["O", 0.9995, 0.4222, 0.316], ["O", 0.7766, 0.6955, 0.5245], ["O", 0.7717, 0.8415, 0.3533], ["N", 0.9036, 0.1271, 0.2486], ["Ti", 0.23, 0.1066, 0.4444], ["O", 0.4779, 0.761, 0.0048], ["Ti", 0.8291, 0.9631, 0.244], ["Ti", 0.1963, 0.8896, 0.9046], ["Ti", 0.3425, 0.6945, 0.0735], ["Ba", 0.1191, 0.4621, 0.0631], ["N", 0.6065, 0.6998, 0.7083], ["O", 0.4528, 0.4426, 0.3647], ["O", 0.2394, 0.8529, 0.7466], ["O", 0.6961, 0.4324, 0.6401], ["Ti", 0.851, 0.3656, 0.6458], ["O", 0.7118, 0.2587, 0.0596], ["O", 0.1922, 0.4924, 0.4562], ["Ti", 0.3039, 0.0137, 0.6885], ["Ti", 0.2933, 0.9716, 0.1854], ["O", 0.6075, 0.5606, 0.0737]]}, "run_times": ["r²SCAN and HSE06 on the channel's crystal in our DFT code (8 atoms): 8 s on 16 vCPUs (Intel Xeon).", "melt, quench and vibrations of the glass with PET-MAD, 6 runs (104 atoms): 1,143 to 1,700 s each on 4 vCPUs (Intel Xeon).", "r²SCAN relaxation of the glass in our DFT code, 6 runs (104 atoms): 230 to 716 s each on 16 vCPUs (AMD EPYC, Intel Xeon).", "levels of the glass in our DFT code, once with HSE06 and twice with dielectric-dependent PBE0, 6 runs (104 atoms): 308 to 1,973 s each on 16 vCPUs (AMD EPYC, Intel Xeon).", "melt and quench of the insulator on the channel with PET-MAD, 10 runs (280 atoms): 973 to 1,430 s each on 16 vCPUs (AMD EPYC, Intel Xeon).", "r²SCAN relaxation of the stack in our DFT code, 10 runs (376 atoms): 237 to 542 s each on 16 vCPUs (AMD EPYC, Intel Xeon)."]}